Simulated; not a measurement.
{"series": "A molecule breaks one of a surface atom's bonds (the etchant: NH₃; the proton's relay: none; the atom's end groups: I; the atom's bonds to the solid: 3; the kind of bond: an end group's)", "what_changes": "the surface and its site", "about": "These values are gathered from the members' own records, and the series may have further members that aren't given here. A pair of members is compared in the methods that have both. The methods disagree on it if two put it in opposite orders, each by more than any stated margin, and it's otherwise too close to tell if one is within that margin. Signs are counted likewise. A percentage is null where the mean size is within the margin. Agreement between methods doesn't show that they're right.", "quantities": [{"quantity": "the largest rise on the whole way from the reactants to the products, any desorption included, in eV", "methods_and_checks": ["Plane-wave PAW DFT on slabs in VASP 6.6.1, with no zero-point terms. A learned potential proposed the structures, r²SCAN+rVV10 converged them, and any other method is a single point on those. Where 17 saddles from the same search were set against experiments, mostly for small molecules on silicon and metals, r²SCAN+rVV10's energy from the gas was off by 0.38 eV on average (70% of their mean size), and too low in 16. Against seven measured activation energies of eliminations from silanes, halodisilanes and germanes in the gas, r²SCAN+rVV10 with zero-point terms was off by 0.18 eV on average (8%), and missed our mark on the changes between like reactions (0.28 eV off, or about 100% of their mean size). On those molecules ωB97M-V (7%) and CCSD(T) (5%) met our marks. The highest step of one atom's removal didn't predict the measured activation energies of eight whole etches of Si and SiO₂, and missed our mark. Three of those, all by halogens or their atoms, had a stage for which no path to a stable product was found, and the other five were off by 0.8 eV on average (about 80%). These checks, and any counts of repeated searches, are from calculations in our DFT code, another code. The quickest 26 of 28 steps that were searched afresh in both codes had the same sort of outcome, though in one a search found only a part of the path. Their r²SCAN+rVV10 barriers and other energies differed by a mean 0.018 eV (under 2%), and by at most 0.05 eV but for two reaction energies (0.13 and 0.28 eV), whose searches probably found different products. The other 2 weren't compared. RPBE has no dispersion term, so can put a state that dispersion binds, as it does a large adsorbed molecule, far too high. The methods' agreement is therefore also counted without it. A value “on a cluster” is a hybrid's on the slab, corrected to the named method on a cluster that is cut from it, and so isn't independent of that hybrid's."], "members": [{"member": "Ge(100)-(2×1), with one I on each dimer atom; site 1; (*Ge)₂(*GeI)GeI; bond to I", "note": "Its own record lists a doubt.", "r²SCAN+rVV10": 1.06, "CCSD(T) on a cluster": 1.13, "HSE06-D3(BJ)": 1.25, "rev-vdW-DF2": 1.11, "RPBE": 1.18, "ωB97M-V on a cluster": 1.15}, {"member": "Si(100)-(2×1), with one I on each dimer atom; site 1; (*Si)₂(*SiI)SiI; bond to I", "note": "Its own record lists a doubt. Its layer is crowded, and the value includes that strain or its relief.", "r²SCAN+rVV10": 0.65, "CCSD(T) on a cluster": 0.8, "HSE06-D3(BJ)": 0.7, "rev-vdW-DF2": 0.65, "RPBE": 1.15, "ωB97M-V on a cluster": 0.7}], "agreement": {"margin": 0.03, "all methods but CCSD(T) on a cluster and RPBE and ωB97M-V on a cluster": {"on_each_member's_sign": {"agree": 2, "disagree": 0}, "on_each_pair's_order": {"agree": 1, "disagree": 0}}, "all methods": {"on_each_member's_sign": {"agree": 2, "disagree": 0}, "on_each_pair's_order": {"agree": 0, "disagree": 0, "too_close_to_tell": 1}}, "HSE06-D3(BJ) against r²SCAN+rVV10": {"on_each_member's_sign": {"agree": 2, "disagree": 0}, "on_each_pair's_order": {"agree": 1, "disagree": 0}, "mean_difference": 0.12, "mean_absolute_difference_as_percent_of_the_mean_size": 14.0, "mean_absolute_difference_in_changes_between_members_as_percent_of_their_mean_size": 34.1}, "rev-vdW-DF2 against r²SCAN+rVV10": {"on_each_member's_sign": {"agree": 2, "disagree": 0}, "on_each_pair's_order": {"agree": 1, "disagree": 0}, "mean_difference": 0.025, "mean_absolute_difference_as_percent_of_the_mean_size": 2.9, "mean_absolute_difference_in_changes_between_members_as_percent_of_their_mean_size": 12.2}, "CCSD(T) on a cluster against r²SCAN+rVV10": {"on_each_member's_sign": {"agree": 2, "disagree": 0}, "on_each_pair's_order": {"agree": 1, "disagree": 0}, "mean_difference": 0.11, "mean_absolute_difference_as_percent_of_the_mean_size": 12.9, "mean_absolute_difference_in_changes_between_members_as_percent_of_their_mean_size": 19.5}, "RPBE against r²SCAN+rVV10": {"on_each_member's_sign": {"agree": 2, "disagree": 0}, "on_each_pair's_order": {"agree": 0, "disagree": 0, "too_close_to_tell": 1}, "mean_difference": 0.31, "mean_absolute_difference_as_percent_of_the_mean_size": 36.3, "mean_absolute_difference_in_changes_between_members_as_percent_of_their_mean_size": 92.7}, "ωB97M-V on a cluster against r²SCAN+rVV10": {"on_each_member's_sign": {"agree": 2, "disagree": 0}, "on_each_pair's_order": {"agree": 1, "disagree": 0}, "mean_difference": 0.07, "mean_absolute_difference_as_percent_of_the_mean_size": 8.2, "mean_absolute_difference_in_changes_between_members_as_percent_of_their_mean_size": 9.8}}}, {"quantity": "the adsorption energy, in eV", "methods_and_checks": ["Plane-wave PAW DFT on slabs in VASP 6.6.1, with no zero-point terms. A learned potential proposed the structures, r²SCAN+rVV10 converged them, and any other method is a single point on those. Where 17 saddles from the same search were set against experiments, mostly for small molecules on silicon and metals, r²SCAN+rVV10's energy from the gas was off by 0.38 eV on average (70% of their mean size), and too low in 16. Against seven measured activation energies of eliminations from silanes, halodisilanes and germanes in the gas, r²SCAN+rVV10 with zero-point terms was off by 0.18 eV on average (8%), and missed our mark on the changes between like reactions (0.28 eV off, or about 100% of their mean size). On those molecules ωB97M-V (7%) and CCSD(T) (5%) met our marks. The highest step of one atom's removal didn't predict the measured activation energies of eight whole etches of Si and SiO₂, and missed our mark. Three of those, all by halogens or their atoms, had a stage for which no path to a stable product was found, and the other five were off by 0.8 eV on average (about 80%). These checks, and any counts of repeated searches, are from calculations in our DFT code, another code. The quickest 26 of 28 steps that were searched afresh in both codes had the same sort of outcome, though in one a search found only a part of the path. Their r²SCAN+rVV10 barriers and other energies differed by a mean 0.018 eV (under 2%), and by at most 0.05 eV but for two reaction energies (0.13 and 0.28 eV), whose searches probably found different products. The other 2 weren't compared. RPBE has no dispersion term, so can put a state that dispersion binds, as it does a large adsorbed molecule, far too high. The methods' agreement is therefore also counted without it. A value “on a cluster” is a hybrid's on the slab, corrected to the named method on a cluster that is cut from it, and so isn't independent of that hybrid's."], "members": [{"member": "Ge(100)-(2×1), with one I on each dimer atom; site 1; (*Ge)₂(*GeI)GeI; bond to I", "note": "Its own record lists a doubt.", "r²SCAN+rVV10": -0.21, "CCSD(T) on a cluster": -0.2, "HSE06-D3(BJ)": -0.21, "rev-vdW-DF2": -0.19, "RPBE": 0.06, "ωB97M-V on a cluster": -0.2}, {"member": "Si(100)-(2×1), with one I on each dimer atom; site 1; (*Si)₂(*SiI)SiI; bond to I", "note": "Its own record lists a doubt. Its layer is crowded, and the value includes that strain or its relief.", "r²SCAN+rVV10": -0.15, "CCSD(T) on a cluster": -0.13, "HSE06-D3(BJ)": -0.16, "rev-vdW-DF2": -0.16, "RPBE": -0.02, "ωB97M-V on a cluster": -0.13}], "agreement": {"margin": 0.03, "all methods but CCSD(T) on a cluster and RPBE and ωB97M-V on a cluster": {"on_each_member's_sign": {"agree": 2, "disagree": 0}, "on_each_pair's_order": {"agree": 0, "disagree": 0, "too_close_to_tell": 1}}, "all methods": {"on_each_member's_sign": {"agree": 0, "disagree": 1, "too_close_to_tell": 1}, "on_each_pair's_order": {"agree": 0, "disagree": 1}}, "HSE06-D3(BJ) against r²SCAN+rVV10": {"on_each_member's_sign": {"agree": 2, "disagree": 0}, "on_each_pair's_order": {"agree": 1, "disagree": 0}, "mean_difference": -0.005, "mean_absolute_difference_as_percent_of_the_mean_size": 2.8, "mean_absolute_difference_in_changes_between_members_as_percent_of_their_mean_size": 16.7}, "rev-vdW-DF2 against r²SCAN+rVV10": {"on_each_member's_sign": {"agree": 2, "disagree": 0}, "on_each_pair's_order": {"agree": 0, "disagree": 0, "too_close_to_tell": 1}, "mean_difference": 0.005, "mean_absolute_difference_as_percent_of_the_mean_size": 8.3, "mean_absolute_difference_in_changes_between_members_as_percent_of_their_mean_size": 50.0}, "CCSD(T) on a cluster against r²SCAN+rVV10": {"on_each_member's_sign": {"agree": 2, "disagree": 0}, "on_each_pair's_order": {"agree": 1, "disagree": 0}, "mean_difference": 0.015, "mean_absolute_difference_as_percent_of_the_mean_size": 8.3, "mean_absolute_difference_in_changes_between_members_as_percent_of_their_mean_size": 16.7}, "RPBE against r²SCAN+rVV10": {"on_each_member's_sign": {"agree": 0, "disagree": 1, "too_close_to_tell": 1}, "on_each_pair's_order": {"agree": 0, "disagree": 1}, "mean_difference": 0.2, "mean_absolute_difference_as_percent_of_the_mean_size": 111.1, "mean_absolute_difference_in_changes_between_members_as_percent_of_their_mean_size": 233.3}, "ωB97M-V on a cluster against r²SCAN+rVV10": {"on_each_member's_sign": {"agree": 2, "disagree": 0}, "on_each_pair's_order": {"agree": 1, "disagree": 0}, "mean_difference": 0.015, "mean_absolute_difference_as_percent_of_the_mean_size": 8.3, "mean_absolute_difference_in_changes_between_members_as_percent_of_their_mean_size": 16.7}}}, {"quantity": "the reaction energy, in eV", "methods_and_checks": ["Plane-wave PAW DFT on slabs in VASP 6.6.1, with no zero-point terms. A learned potential proposed the structures, r²SCAN+rVV10 converged them, and any other method is a single point on those. Where 17 saddles from the same search were set against experiments, mostly for small molecules on silicon and metals, r²SCAN+rVV10's energy from the gas was off by 0.38 eV on average (70% of their mean size), and too low in 16. Against seven measured activation energies of eliminations from silanes, halodisilanes and germanes in the gas, r²SCAN+rVV10 with zero-point terms was off by 0.18 eV on average (8%), and missed our mark on the changes between like reactions (0.28 eV off, or about 100% of their mean size). On those molecules ωB97M-V (7%) and CCSD(T) (5%) met our marks. The highest step of one atom's removal didn't predict the measured activation energies of eight whole etches of Si and SiO₂, and missed our mark. Three of those, all by halogens or their atoms, had a stage for which no path to a stable product was found, and the other five were off by 0.8 eV on average (about 80%). These checks, and any counts of repeated searches, are from calculations in our DFT code, another code. The quickest 26 of 28 steps that were searched afresh in both codes had the same sort of outcome, though in one a search found only a part of the path. Their r²SCAN+rVV10 barriers and other energies differed by a mean 0.018 eV (under 2%), and by at most 0.05 eV but for two reaction energies (0.13 and 0.28 eV), whose searches probably found different products. The other 2 weren't compared. RPBE has no dispersion term, so can put a state that dispersion binds, as it does a large adsorbed molecule, far too high. The methods' agreement is therefore also counted without it. A value “on a cluster” is a hybrid's on the slab, corrected to the named method on a cluster that is cut from it, and so isn't independent of that hybrid's."], "members": [{"member": "Ge(100)-(2×1), with one I on each dimer atom; site 1; (*Ge)₂(*GeI)GeI; bond to I", "note": "Its own record lists a doubt. It's to the lowest product found. The path's own is +0.85 eV in r²SCAN+rVV10.", "r²SCAN+rVV10": 0.79, "HSE06-D3(BJ)": 0.99, "rev-vdW-DF2": 0.86, "RPBE": 0.54}, {"member": "Si(100)-(2×1), with one I on each dimer atom; site 1; (*Si)₂(*SiI)SiI; bond to I", "note": "Its own record lists a doubt. Its layer is crowded, and the value includes that strain or its relief.", "r²SCAN+rVV10": 0.23, "CCSD(T) on a cluster": 0.38, "HSE06-D3(BJ)": 0.48, "rev-vdW-DF2": 0.32, "RPBE": -0.02, "ωB97M-V on a cluster": 0.38}], "agreement": {"margin": 0.03, "all methods but RPBE and CCSD(T) on a cluster and ωB97M-V on a cluster": {"on_each_member's_sign": {"agree": 2, "disagree": 0}, "on_each_pair's_order": {"agree": 1, "disagree": 0}}, "all methods": {"on_each_member's_sign": {"agree": 1, "disagree": 0, "too_close_to_tell": 1}, "on_each_pair's_order": {"agree": 1, "disagree": 0}}, "HSE06-D3(BJ) against r²SCAN+rVV10": {"on_each_member's_sign": {"agree": 2, "disagree": 0}, "on_each_pair's_order": {"agree": 1, "disagree": 0}, "mean_difference": 0.225, "mean_absolute_difference_as_percent_of_the_mean_size": 44.1, "mean_absolute_difference_in_changes_between_members_as_percent_of_their_mean_size": 8.9}, "rev-vdW-DF2 against r²SCAN+rVV10": {"on_each_member's_sign": {"agree": 2, "disagree": 0}, "on_each_pair's_order": {"agree": 1, "disagree": 0}, "mean_difference": 0.08, "mean_absolute_difference_as_percent_of_the_mean_size": 15.7, "mean_absolute_difference_in_changes_between_members_as_percent_of_their_mean_size": 3.6}, "RPBE against r²SCAN+rVV10": {"on_each_member's_sign": {"agree": 1, "disagree": 0, "too_close_to_tell": 1}, "on_each_pair's_order": {"agree": 1, "disagree": 0}, "mean_difference": -0.25, "mean_absolute_difference_as_percent_of_the_mean_size": 49.0, "mean_absolute_difference_in_changes_between_members_as_percent_of_their_mean_size": 0.0}}}]}